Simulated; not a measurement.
{"material": "amorphous SiO₂/largely crystalline HfO₂ with an oxide layer of 75% Zr and 25% Pm", "family": "dipole layers between amorphous silica and largely crystalline hafnia", "design": {"dopant": "Zr", "codopant": "Pm", "share": 25}, "added_cations_1e14_per_cm2": {"Pm": 1.81, "Zr": 5.44}, "method": "Learned potentials made this structure. NEP89 quenched the two films, and PET-MAD relaxed them, and then, with every mass set to 25 u, melted the middle of the stack at 5000 K, held it at 3200 K for 4.5 ps, cooled it to 1400 K in 9 ps and then to 100 K, and relaxed it. r²SCAN in our DFT code at 500 eV (PAW, Γ point, dipole correction) then relaxed it for up to 12 steps, towards 0.12 eV/Å. Atoms tagged 0 stayed where the potentials put them, and those tagged 2 moved as one body. The undoped stacks' and crystalline oxides' values were calculated beforehand in our DFT code, with the same PAW files. A threshold shift is the vacuum step of a blank, which is the same stack with a layer of HfO₂, less this stack's. The learned potential is poor for open 4f shells, so it melted La in place of Pm, and only the DFT relaxation tells the two apart. There Pm is trivalent, with its 4f electrons held in the core, so their levels are left out of the gap.", "check_against_measurements": "This method missed its check: for six elements, differences between mean shifts were 0.32 V off, where 0.25 was allowed and predicting no change gives 0.44. That supports a large change's direction, and not its size. The other quantities are unchecked. No measured shift was compared for Pm. No measured shift was compared for Zr.", "limits": "There is no silicon channel, gate metal or fixed charge, and the layer was put at the interface by hand. The potentials have no explicit long-range electrostatics. PET-MAD's energies favour large dipoles more than r²SCAN's do, so it probably exaggerates differences between layers. The slab's free faces can set its gap. The melt's height is fixed by an assumed volume for each oxide, which the added thickness mostly repeats.", "note": "This is one small glass. Its step scatters from glass to glass by 0.6 to 1.2 V, depending on the layer, so only the mean of many is a prediction. A state's shares are as our DFT code divides it among the atoms, and another division would give other shares.", "caution": "Some of these results are doubtful; see the notes after them.", "zero_of_the_shifts": "The blank only adds HfO₂ to HfO₂, which should shift nothing, yet its vacuum step lies 0.26 ± 0.05 V from that of the stack with no layer, for an unknown cause. So the zero of these shifts is unsure by about that much, and those from the blank were mostly more negative than the measured ones. This layer's mean shift is negative from the blank and positive from the stack with no layer, so the calculation doesn't show which way it moves a threshold.", "threshold_shift_of_all_cells_V": {"mean": -0.224, "standard_error": 0.069, "cells": 126, "mean_from_the_stack_with_no_layer": 0.037}, "r2SCAN": {"vacuum_step_hafnia_less_silica_eV": -1.783, "slab_gap_eV": 4.242, "highest_filled_state_shares": {"O": 0.94, "Si": 0.02, "Hf": 0.02, "Pm": 0.0, "Zr": 0.03}, "lowest_empty_state_shares": {"O": 0.4, "Si": 0.0, "Hf": 0.59, "Pm": 0.0, "Zr": 0.01}, "threshold_shift_V": -0.161, "largest_force_left_eV_per_angstrom": 0.1, "dopants": {"Pm": {"effective_coordination_number": 5.57, "oxygen_bond_angstrom": 2.392, "share_of_its_oxygens_on_Si": 0.27, "share_of_its_oxygens_on_Hf": 0.64}, "Zr": {"effective_coordination_number": 5.7, "oxygen_bond_angstrom": 2.103, "share_of_its_oxygens_on_Si": 0.31, "share_of_its_oxygens_on_Hf": 0.62}}, "Si_O_Si_bridges": 42, "oxygens_on_one_Si": 12, "O_O_bonds": 0}, "structure_from_the_learned_potentials": {"cell_angstrom": [10.5, 10.5, 29.0], "elements": "O O O O O Si Si O Si Si Si Si O O O O O O Si O O O Si O Si Si O Si Si O O O O O O Si O O O O Si O O O O Si Si Si O O O Si Si Si O O O O O O O Si O O O Si O O Si Si O O Hf Hf O Hf Hf O Hf O O O O O Hf O O O O Hf O O Hf Hf Hf Hf Hf O Hf O O Hf Hf O O O O O O O O Hf O O Hf O Hf O O O O O Hf O O Hf O O O O O Hf O O O O Hf O Hf O O O Hf O Pm Zr O O Zr Zr O O O O Zr O O O O Pm O O Zr O Zr O O", "tags": "11100010101011010011110001001100010111001110101101010011110111000111000021212112221112111112212111112221211122222222222121111112212221112112122211111111111111111111111", "positions_angstrom": [[7.255, 0.787, 9.622], [1.385, 7.721, 9.737], [10.12, 5.93, 13.619], [3.056, 2.138, 5.159], [9.836, 2.84, 7.452], [6.588, 8.017, 8.408], [9.463, 5.564, 12.167], [6.633, 6.939, 7.204], [2.855, 8.22, 9.252], [5.746, 5.693, 6.716], [5.732, 3.93, 12.148], [9.728, 3.36, 5.897], [9.147, 9.922, 10.51], [6.032, 1.415, 16.238], [7.892, 8.933, 8.254], [2.504, 0.332, 11.023], [4.562, 0.267, 6.326], [6.863, 2.815, 7.392], [6.689, 6.597, 11.312], [1.689, 2.845, 11.453], [4.126, 3.81, 11.827], [6.695, 7.331, 9.866], [1.737, 2.535, 5.992], [1.404, 1.349, 7.069], [3.181, 6.99, 6.572], [1.034, 6.12, 9.854], [0.522, 5.616, 8.401], [4.098, 9.515, 7.193], [9.292, 10.31, 12.09], [4.047, 9.432, 12.823], [2.936, 9.624, 8.344], [5.341, 8.984, 8.082], [10.031, 4.957, 6.022], [0.162, 0.858, 12.097], [1.696, 6.51, 6.171], [1.283, 1.379, 10.975], [3.791, 8.166, 10.567], [8.699, 1.032, 16.9], [3.284, 7.019, 8.206], [5.412, 4.876, 8.078], [3.777, 0.325, 12.067], [0.574, 1.542, 9.554], [6.239, 5.073, 11.097], [1.871, 3.975, 6.761], [3.174, 7.064, 13.025], [6.883, 3.196, 5.797], [2.568, 4.206, 11.703], [2.823, 3.802, 16.618], [3.531, 8.483, 6.07], [1.973, 4.782, 13.059], [0.426, 2.668, 5.037], [4.154, 7.967, 12.152], [5.512, 3.273, 8.192], [0.095, 1.511, 8.024], [10.315, 6.018, 10.891], [8.115, 6.512, 12.132], [2.265, 5.213, 10.435], [9.199, 3.979, 12.139], [6.562, 4.777, 5.668], [5.091, 0.537, 11.151], [8.389, 0.93, 12.889], [8.428, 10.256, 9.064], [9.449, 0.382, 7.926], [4.343, 6.039, 5.992], [8.344, 2.953, 5.189], [6.166, 1.572, 10.553], [5.41, 2.651, 9.629], [5.674, 7.432, 12.241], [0.892, 5.282, 6.862], [4.426, 1.811, 5.95], [4.299, 2.592, 7.373], [5.72, 2.302, 5.102], [7.391, 1.789, 23.533], [0.308, 3.039, 19.76], [2.138, 0.645, 23.953], [0.617, 8.193, 19.721], [3.891, 1.796, 23.533], [7.441, 3.968, 18.015], [8.87, 0.432, 18.795], [2.136, 5.899, 23.961], [0.388, 3.049, 21.954], [9.138, 8.339, 23.902], [3.878, 9.852, 18.462], [2.294, 7.16, 19.142], [3.676, 3.274, 19.788], [5.643, 0.645, 23.956], [8.428, 6.242, 16.318], [2.169, 5.168, 16.026], [1.814, 2.572, 16.953], [7.394, 3.116, 19.831], [9.118, 1.898, 20.156], [0.386, 5.574, 22.146], [3.886, 7.049, 23.53], [3.896, 8.442, 19.82], [9.139, 9.706, 22.424], [10.168, 2.335, 16.444], [8.814, 5.465, 18.138], [6.94, 1.284, 19.106], [9.62, 2.54, 13.375], [5.571, 3.969, 20.293], [9.136, 5.897, 23.963], [0.388, 1.792, 23.534], [5.64, 9.71, 22.428], [8.649, 2.849, 15.051], [5.638, 5.901, 23.96], [2.137, 9.575, 20.309], [0.397, 0.637, 15.276], [2.002, 4.333, 20.313], [7.391, 0.324, 22.135], [5.638, 3.087, 23.908], [9.139, 3.084, 23.916], [2.138, 9.713, 22.424], [2.135, 8.34, 23.896], [0.388, 8.3, 21.943], [7.389, 7.046, 23.533], [0.388, 0.327, 22.138], [9.138, 4.456, 22.441], [7.398, 3.047, 21.954], [5.635, 8.341, 23.902], [5.76, 9.149, 20.332], [3.889, 8.301, 21.944], [0.745, 9.353, 18.079], [3.367, 6.504, 17.355], [4.797, 7.418, 18.377], [9.25, 9.442, 20.256], [5.602, 0.346, 17.839], [7.155, 6.642, 18.631], [7.393, 8.296, 21.946], [3.887, 5.573, 22.147], [2.087, 1.908, 19.943], [3.892, 0.327, 22.14], [5.638, 4.461, 22.438], [2.14, 3.086, 23.908], [10.225, 3.929, 17.873], [9.071, 4.397, 20.23], [2.435, 7.697, 16.115], [0.387, 7.048, 23.53], [0.724, 2.888, 14.557], [7.575, 8.172, 19.806], [9.137, 0.64, 23.954], [9.572, 7.018, 19.297], [7.39, 5.573, 22.146], [2.136, 4.46, 22.437], [3.89, 3.049, 21.951], [7.508, 10.4, 15.118], [2.276, 0.599, 18.421], [0.217, 1.366, 18.355], [4.157, 1.803, 18.465], [0.917, 9.248, 15.99], [6.439, 7.438, 16.709], [2.588, 0.126, 16.309], [6.556, 2.539, 11.794], [5.086, 6.048, 16.237], [6.07, 4.264, 13.663], [9.039, 7.543, 14.515], [9.383, 8.928, 15.944], [3.369, 1.31, 13.272], [3.769, 3.096, 15.524], [3.508, 4.419, 17.98], [6.232, 3.726, 15.798], [7.133, 8.007, 14.821], [5.754, 9.319, 16.496], [2.356, 1.594, 14.948], [7.497, 9.405, 18.281], [1.818, 6.37, 14.268], [9.142, 9.038, 13.029], [0.675, 8.025, 14.385]]}, "structure_after_r2SCAN": {"cell_angstrom": [10.5, 10.5, 29.0], "elements": "O O O O O Si Si O Si Si Si Si O O O O O O Si O O O Si O Si Si O Si Si O O O O O O Si O O O O Si O O O O Si Si Si O O O Si Si Si O O O O O O O Si O O O Si O O Si Si O O Hf Hf O Hf Hf O Hf O O O O O Hf O O O O Hf O O Hf Hf Hf Hf Hf O Hf O O Hf Hf O O O O O O O O Hf O O Hf O Hf O O O O O Hf O O Hf O O O O O Hf O O O O Hf O Hf O O O Hf O Pm Zr O O Zr Zr O O O O Zr O O O O Pm O O Zr O Zr O O", "tags": "11100010101011010011110001001100010111001110101101010011110111000111000021212112221112111112212111112221211122222222222121111112212221112112122211111111111111111111111", "positions_angstrom": [[7.261, 0.806, 9.584], [1.388, 7.749, 9.729], [10.087, 5.926, 13.551], [3.056, 2.138, 5.159], [9.836, 2.84, 7.452], [6.588, 8.017, 8.408], [9.424, 5.6, 12.097], [6.633, 6.939, 7.204], [2.855, 8.227, 9.234], [5.746, 5.693, 6.716], [5.739, 3.956, 12.073], [9.728, 3.36, 5.897], [9.16, 9.961, 10.468], [6.046, 1.532, 16.014], [7.892, 8.933, 8.254], [2.528, 0.365, 10.976], [4.562, 0.267, 6.326], [6.863, 2.815, 7.392], [6.653, 6.596, 11.289], [1.708, 2.868, 11.41], [4.138, 3.843, 11.759], [6.687, 7.365, 9.87], [1.737, 2.535, 5.992], [1.404, 1.349, 7.069], [3.181, 6.99, 6.572], [1.026, 6.154, 9.84], [0.522, 5.616, 8.401], [4.098, 9.515, 7.193], [9.298, 10.349, 12.039], [4.02, 9.441, 12.78], [2.936, 9.624, 8.344], [5.341, 8.984, 8.082], [10.031, 4.957, 6.022], [0.164, 0.886, 12.058], [1.696, 6.51, 6.171], [1.298, 1.402, 10.95], [3.822, 8.195, 10.516], [8.68, 1.114, 16.687], [3.284, 7.019, 8.206], [5.412, 4.876, 8.078], [3.802, 0.335, 12.015], [0.571, 1.564, 9.544], [6.261, 5.069, 10.993], [1.871, 3.975, 6.761], [3.069, 7.102, 12.904], [6.883, 3.196, 5.797], [2.579, 4.231, 11.667], [2.815, 3.903, 16.47], [3.531, 8.483, 6.07], [1.99, 4.778, 13.033], [0.426, 2.668, 5.037], [4.12, 7.98, 12.102], [5.512, 3.273, 8.192], [0.095, 1.511, 8.024], [10.286, 6.104, 10.854], [8.073, 6.54, 12.122], [2.25, 5.251, 10.423], [9.16, 4.02, 11.981], [6.562, 4.777, 5.668], [5.144, 0.502, 11.132], [8.368, 0.947, 12.843], [8.422, 10.263, 9.04], [9.449, 0.382, 7.926], [4.343, 6.039, 5.992], [8.344, 2.953, 5.189], [6.175, 1.573, 10.524], [5.379, 2.63, 9.615], [5.607, 7.372, 12.23], [0.892, 5.282, 6.862], [4.426, 1.811, 5.95], [4.299, 2.592, 7.373], [5.72, 2.302, 5.102], [7.364, 1.925, 23.308], [0.281, 3.165, 19.543], [2.111, 0.781, 23.727], [0.595, 8.327, 19.506], [3.863, 1.932, 23.308], [7.396, 4.089, 17.782], [8.834, 0.557, 18.584], [2.108, 6.035, 23.735], [0.36, 3.185, 21.729], [9.111, 8.475, 23.677], [3.853, 9.987, 18.252], [2.273, 7.295, 18.935], [3.654, 3.385, 19.584], [5.615, 0.781, 23.731], [8.385, 6.348, 16.125], [2.106, 5.249, 15.908], [1.799, 2.675, 16.781], [7.356, 3.24, 19.606], [9.084, 2.041, 19.938], [0.358, 5.71, 21.921], [3.858, 7.185, 23.305], [3.877, 8.583, 19.59], [9.111, 9.843, 22.198], [10.124, 2.456, 16.266], [8.775, 5.585, 17.942], [6.912, 1.416, 18.872], [9.538, 2.616, 13.263], [5.547, 4.1, 20.082], [9.108, 6.033, 23.738], [0.36, 1.928, 23.308], [5.612, 9.846, 22.202], [8.579, 3.005, 14.922], [5.61, 6.037, 23.734], [2.109, 9.716, 20.088], [0.377, 0.738, 15.119], [1.978, 4.466, 20.086], [7.363, 0.46, 21.91], [5.61, 3.223, 23.682], [9.112, 3.22, 23.69], [2.11, 9.849, 22.199], [2.107, 8.476, 23.671], [0.36, 8.436, 21.718], [7.361, 7.182, 23.307], [0.36, 0.463, 21.912], [9.11, 4.592, 22.216], [7.37, 3.183, 21.729], [5.607, 8.477, 23.677], [5.737, 9.285, 20.106], [3.861, 8.437, 21.719], [0.718, 9.489, 17.884], [3.341, 6.604, 17.181], [4.777, 7.557, 18.155], [9.227, 9.572, 20.038], [5.568, 0.48, 17.606], [7.123, 6.753, 18.451], [7.365, 8.432, 21.721], [3.86, 5.709, 21.922], [2.056, 2.038, 19.736], [3.864, 0.463, 21.915], [5.611, 4.597, 22.213], [2.112, 3.222, 23.682], [10.201, 4.061, 17.666], [9.023, 4.54, 20.0], [2.381, 7.775, 15.951], [0.359, 7.184, 23.304], [0.654, 2.974, 14.411], [7.557, 8.304, 19.586], [9.109, 0.776, 23.728], [9.567, 7.155, 19.041], [7.363, 5.709, 21.921], [2.108, 4.596, 22.211], [3.862, 3.185, 21.726], [7.514, 10.452, 15.005], [2.236, 0.72, 18.218], [0.182, 1.496, 18.162], [4.134, 1.93, 18.257], [0.877, 9.344, 15.802], [6.389, 7.541, 16.52], [2.569, 0.242, 16.118], [6.567, 2.559, 11.747], [5.064, 6.122, 16.058], [6.1, 4.347, 13.562], [8.997, 7.591, 14.396], [9.35, 9.029, 15.798], [3.436, 1.368, 13.185], [3.784, 3.219, 15.387], [3.513, 4.532, 17.81], [6.184, 3.784, 15.658], [7.105, 8.145, 14.66], [5.726, 9.444, 16.291], [2.329, 1.716, 14.792], [7.47, 9.52, 18.065], [1.741, 6.41, 14.16], [9.118, 9.061, 12.925], [0.608, 8.082, 14.235]]}, "notes_on_the_results": {"known_limit": "Where our DFT code holds a lanthanide's 4f shell in the core, it uses pslibrary's PAW files with an added f projector. That projector was set by agreement with VASP, so a repeat in VASP isn't wholly independent. "}, "run_times": ["melt and quench of 2 cells with the learned potential PET-MAD, 64 runs (167 atoms): 2,367 to 5,759 s each on 4 vCPUs (AMD EPYC, Intel Xeon).", "r²SCAN relaxation in our DFT code, 127 runs (167 atoms): 127 to 958 s each on 16 vCPUs (AMD EPYC, Intel Xeon).", "HSE06 single point in our DFT code, 4 runs (167 atoms): 510 to 1,216 s each on 16 vCPUs (AMD EPYC, Intel Xeon)."]}